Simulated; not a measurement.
{"series": "Core levels after adsorption of Si2Cl6 on bare oxides", "what_changes": "the oxide", "about": "These values are gathered from the members' own records, and the series may have further members that aren't given here. A pair of members is compared in the methods that have both. The methods disagree on it if two put it in opposite orders, each by more than any stated margin, and it's otherwise too close to tell if one is within that margin. Signs are counted likewise. A percentage is null where the mean size is within the margin. Agreement between methods doesn't show that they're right.", "quantities": [{"quantity": "Si 2p3/2 binding energy from the clean face's vacuum level, in eV", "methods_and_checks": ["Plane-wave PAW DFT in VASP 6.6.1, as the difference of total energies with and without a core hole, corrected on a surface for the hole's periodic images. Each functional takes the same structure, which r²SCAN+rVV10 in our DFT code relaxed, mostly from a learned potential's proposal. Each element's binding energies are tied to one measured line, so the functionals' agreement on their size shows little, and it's their changes between members that test them. The runs have a frozen core, and on our test molecules r²SCAN's 2p shifts of Al, Si, P and S were on average 6 to 7% larger than all-electron PySCF's, by up to 0.6 eV, and some metals' were off by as large a share or more. A small shift whose initial- and final-state parts nearly cancel can be off by a larger one. A member with unlike atoms of an element gives the sort that its note names. Unless the quantity names an element, that atom can be of another element from one member to the next, as the one that binds comes first. Outside metals each face has its own zero, its vacuum level, so a change of binding energy between faces includes that of their potentials, and spectra wouldn't show it as it stands. Members can differ in their site and coverage, and their own records have the known errors."], "members": [{"member": "bare MgO(100)", "note": "2p3/2 of Si in Si2Cl6, bonded to 3 Cl and Si, and to O of the surface; its sort is unchecked against measurements", "r²SCAN": 107.15, "HSE06": 107.24, "PBEsol": 106.99}, {"member": "bare α-Al₂O₃(0001)", "note": "2p3/2 of Si in Si2Cl6, bonded to 3 Cl and Si; its sort is unchecked against measurements", "r²SCAN": 109.18, "HSE06": 109.33, "PBEsol": 108.96}, {"member": "bare anatase TiO₂(101)", "note": "2p3/2 of Si in Si2Cl6, bonded to 3 Cl and Si; its sort is unchecked against measurements", "r²SCAN": 108.78, "HSE06": 108.93, "PBEsol": 108.57}, {"member": "bare monoclinic ZrO₂(-111)", "note": "2p3/2 of Si in Si2Cl6, bonded to 3 Cl and Si, and to O of the surface; its own record has a doubt; its sort is unchecked against measurements", "r²SCAN": 107.56, "HSE06": 107.72, "PBEsol": 107.4}, {"member": "bare monoclinic HfO₂(-111)", "note": "2p3/2 of Si in Si2Cl6, bonded to 3 Cl and Si, and to O of the surface; its sort is unchecked against measurements", "r²SCAN": 107.51, "HSE06": 107.66, "PBEsol": 107.35}], "agreement": {"margin": 0.1, "all methods": {"on_each_member's_sign": {"agree": 5, "disagree": 0}, "on_each_pair's_order": {"agree": 9, "disagree": 0, "too_close_to_tell": 1}}, "HSE06 against r²SCAN": {"on_each_member's_sign": {"agree": 5, "disagree": 0}, "on_each_pair's_order": {"agree": 9, "disagree": 0, "too_close_to_tell": 1}, "mean_difference": 0.14, "mean_absolute_difference_as_percent_of_the_mean_size": 0.1, "mean_absolute_difference_in_changes_between_members_as_percent_of_their_mean_size": 2.6}, "PBEsol against r²SCAN": {"on_each_member's_sign": {"agree": 5, "disagree": 0}, "on_each_pair's_order": {"agree": 9, "disagree": 0, "too_close_to_tell": 1}, "mean_difference": -0.182, "mean_absolute_difference_as_percent_of_the_mean_size": 0.2, "mean_absolute_difference_in_changes_between_members_as_percent_of_their_mean_size": 3.2}}}, {"quantity": "shift from free Si2Cl6's Si bonded to 3 Cl and Si, in eV", "methods_and_checks": ["Plane-wave PAW DFT in VASP 6.6.1, as the difference of total energies with and without a core hole, corrected on a surface for the hole's periodic images. Each functional takes the same structure, which r²SCAN+rVV10 in our DFT code relaxed, mostly from a learned potential's proposal. Each element's binding energies are tied to one measured line, so the functionals' agreement on their size shows little, and it's their changes between members that test them. The runs have a frozen core, and on our test molecules r²SCAN's 2p shifts of Al, Si, P and S were on average 6 to 7% larger than all-electron PySCF's, by up to 0.6 eV, and some metals' were off by as large a share or more. A small shift whose initial- and final-state parts nearly cancel can be off by a larger one. A member with unlike atoms of an element gives the sort that its note names. Unless the quantity names an element, that atom can be of another element from one member to the next, as the one that binds comes first. Outside metals each face has its own zero, its vacuum level, so a change of binding energy between faces includes that of their potentials, and spectra wouldn't show it as it stands. Members can differ in their site and coverage, and their own records have the known errors."], "members": [{"member": "bare MgO(100)", "note": "2p3/2 of Si in Si2Cl6, bonded to 3 Cl and Si, and to O of the surface; counted from free Si2Cl6's Si bonded to 3 Cl and Si; its sort is unchecked against measurements", "r²SCAN": -2.03, "HSE06": -2.06, "PBEsol": -2.06}, {"member": "bare α-Al₂O₃(0001)", "note": "2p3/2 of Si in Si2Cl6, bonded to 3 Cl and Si; counted from free Si2Cl6's Si bonded to 3 Cl and Si; its sort is unchecked against measurements", "r²SCAN": 0.0, "HSE06": 0.04, "PBEsol": -0.09}, {"member": "bare anatase TiO₂(101)", "note": "2p3/2 of Si in Si2Cl6, bonded to 3 Cl and Si; counted from free Si2Cl6's Si bonded to 3 Cl and Si; its sort is unchecked against measurements", "r²SCAN": -0.41, "HSE06": -0.37, "PBEsol": -0.48}, {"member": "bare monoclinic ZrO₂(-111)", "note": "2p3/2 of Si in Si2Cl6, bonded to 3 Cl and Si, and to O of the surface; counted from free Si2Cl6's Si bonded to 3 Cl and Si; its own record has a doubt; its sort is unchecked against measurements", "r²SCAN": -1.63, "HSE06": -1.58, "PBEsol": -1.65}, {"member": "bare monoclinic HfO₂(-111)", "note": "2p3/2 of Si in Si2Cl6, bonded to 3 Cl and Si, and to O of the surface; counted from free Si2Cl6's Si bonded to 3 Cl and Si; its sort is unchecked against measurements", "r²SCAN": -1.67, "HSE06": -1.64, "PBEsol": -1.7}], "agreement": {"margin": 0.1, "all methods": {"on_each_member's_sign": {"agree": 4, "disagree": 0, "too_close_to_tell": 1}, "on_each_pair's_order": {"agree": 9, "disagree": 0, "too_close_to_tell": 1}}, "HSE06 against r²SCAN": {"on_each_member's_sign": {"agree": 4, "disagree": 0, "too_close_to_tell": 1}, "on_each_pair's_order": {"agree": 9, "disagree": 0, "too_close_to_tell": 1}, "mean_difference": 0.026, "mean_absolute_difference_as_percent_of_the_mean_size": 3.3, "mean_absolute_difference_in_changes_between_members_as_percent_of_their_mean_size": 3.2}, "PBEsol against r²SCAN": {"on_each_member's_sign": {"agree": 4, "disagree": 0, "too_close_to_tell": 1}, "on_each_pair's_order": {"agree": 9, "disagree": 0, "too_close_to_tell": 1}, "mean_difference": -0.048, "mean_absolute_difference_as_percent_of_the_mean_size": 4.2, "mean_absolute_difference_in_changes_between_members_as_percent_of_their_mean_size": 3.4}}}, {"quantity": "Cl 2p3/2 binding energy from the clean face's vacuum level, in eV", "methods_and_checks": ["Plane-wave PAW DFT in VASP 6.6.1, as the difference of total energies with and without a core hole, corrected on a surface for the hole's periodic images. Each functional takes the same structure, which r²SCAN+rVV10 in our DFT code relaxed, mostly from a learned potential's proposal. Each element's binding energies are tied to one measured line, so the functionals' agreement on their size shows little, and it's their changes between members that test them. The runs have a frozen core, and on our test molecules r²SCAN's 2p shifts of Al, Si, P and S were on average 6 to 7% larger than all-electron PySCF's, by up to 0.6 eV, and some metals' were off by as large a share or more. A small shift whose initial- and final-state parts nearly cancel can be off by a larger one. A member with unlike atoms of an element gives the sort that its note names. Unless the quantity names an element, that atom can be of another element from one member to the next, as the one that binds comes first. Outside metals each face has its own zero, its vacuum level, so a change of binding energy between faces includes that of their potentials, and spectra wouldn't show it as it stands. Members can differ in their site and coverage, and their own records have the known errors."], "members": [{"member": "bare MgO(100)", "note": "2p3/2 of Cl in Si2Cl6, bonded to Si, and to Mg of the surface; the mean of 2 at 203.34 and 1 at 204.05 in r²SCAN; its sort is unchecked against measurements", "r²SCAN": 203.58, "HSE06": 203.51, "PBEsol": 203.59}, {"member": "bare α-Al₂O₃(0001)", "note": "2p3/2 of Cl in Si2Cl6, bonded to Si, and to Al of the surface; its sort is unchecked against measurements", "r²SCAN": 206.62, "HSE06": 206.62, "PBEsol": 206.51}, {"member": "bare anatase TiO₂(101)", "note": "2p3/2 of Cl in Si2Cl6, bonded to Si, and to Ti of the surface; its sort is unchecked against measurements", "r²SCAN": 205.97, "HSE06": 206.02, "PBEsol": 205.85}, {"member": "bare monoclinic ZrO₂(-111)", "note": "2p3/2 of Cl in Si2Cl6, bonded to Si, and to Zr of the surface; its own record has a doubt; its sort is unchecked against measurements", "r²SCAN": 204.62, "HSE06": 204.66, "PBEsol": 204.62}, {"member": "bare monoclinic HfO₂(-111)", "note": "2p3/2 of Cl in Si2Cl6, bonded to Si, and to Hf of the surface; the mean of 2 at 203.68 and 1 at 205.11 in r²SCAN; its sort is unchecked against measurements", "r²SCAN": 204.15, "HSE06": 204.15, "PBEsol": 204.16}], "agreement": {"margin": 0.1, "all methods": {"on_each_member's_sign": {"agree": 5, "disagree": 0}, "on_each_pair's_order": {"agree": 10, "disagree": 0}}, "HSE06 against r²SCAN": {"on_each_member's_sign": {"agree": 5, "disagree": 0}, "on_each_pair's_order": {"agree": 10, "disagree": 0}, "mean_difference": 0.004, "mean_absolute_difference_as_percent_of_the_mean_size": 0.0, "mean_absolute_difference_in_changes_between_members_as_percent_of_their_mean_size": 3.5}, "PBEsol against r²SCAN": {"on_each_member's_sign": {"agree": 5, "disagree": 0}, "on_each_pair's_order": {"agree": 10, "disagree": 0}, "mean_difference": -0.042, "mean_absolute_difference_as_percent_of_the_mean_size": 0.0, "mean_absolute_difference_in_changes_between_members_as_percent_of_their_mean_size": 4.8}}}, {"quantity": "shift from free Si2Cl6's Cl bonded to Si, in eV", "methods_and_checks": ["Plane-wave PAW DFT in VASP 6.6.1, as the difference of total energies with and without a core hole, corrected on a surface for the hole's periodic images. Each functional takes the same structure, which r²SCAN+rVV10 in our DFT code relaxed, mostly from a learned potential's proposal. Each element's binding energies are tied to one measured line, so the functionals' agreement on their size shows little, and it's their changes between members that test them. The runs have a frozen core, and on our test molecules r²SCAN's 2p shifts of Al, Si, P and S were on average 6 to 7% larger than all-electron PySCF's, by up to 0.6 eV, and some metals' were off by as large a share or more. A small shift whose initial- and final-state parts nearly cancel can be off by a larger one. A member with unlike atoms of an element gives the sort that its note names. Unless the quantity names an element, that atom can be of another element from one member to the next, as the one that binds comes first. Outside metals each face has its own zero, its vacuum level, so a change of binding energy between faces includes that of their potentials, and spectra wouldn't show it as it stands. Members can differ in their site and coverage, and their own records have the known errors."], "members": [{"member": "bare MgO(100)", "note": "2p3/2 of Cl in Si2Cl6, bonded to Si, and to Mg of the surface; the mean of 2 at -3.12 and 1 at -2.40 in r²SCAN; counted from free Si2Cl6's Cl bonded to Si; its sort is unchecked against measurements", "r²SCAN": -2.88, "HSE06": -2.95, "PBEsol": -2.83}, {"member": "bare α-Al₂O₃(0001)", "note": "2p3/2 of Cl in Si2Cl6, bonded to Si, and to Al of the surface; counted from free Si2Cl6's Cl bonded to Si; its sort is unchecked against measurements", "r²SCAN": 0.16, "HSE06": 0.16, "PBEsol": 0.09}, {"member": "bare anatase TiO₂(101)", "note": "2p3/2 of Cl in Si2Cl6, bonded to Si, and to Ti of the surface; counted from free Si2Cl6's Cl bonded to Si; its sort is unchecked against measurements", "r²SCAN": -0.49, "HSE06": -0.45, "PBEsol": -0.57}, {"member": "bare monoclinic ZrO₂(-111)", "note": "2p3/2 of Cl in Si2Cl6, bonded to Si, and to Zr of the surface; counted from free Si2Cl6's Cl bonded to Si; its own record has a doubt; its sort is unchecked against measurements", "r²SCAN": -1.83, "HSE06": -1.8, "PBEsol": -1.8}, {"member": "bare monoclinic HfO₂(-111)", "note": "2p3/2 of Cl in Si2Cl6, bonded to Si, and to Hf of the surface; the mean of 2 at -2.78 and 1 at -1.35 in r²SCAN; counted from free Si2Cl6's Cl bonded to Si; its sort is unchecked against measurements", "r²SCAN": -2.3, "HSE06": -2.31, "PBEsol": -2.26}], "agreement": {"margin": 0.1, "all methods": {"on_each_member's_sign": {"agree": 4, "disagree": 0, "too_close_to_tell": 1}, "on_each_pair's_order": {"agree": 10, "disagree": 0}}, "HSE06 against r²SCAN": {"on_each_member's_sign": {"agree": 5, "disagree": 0}, "on_each_pair's_order": {"agree": 10, "disagree": 0}, "mean_difference": -0.002, "mean_absolute_difference_as_percent_of_the_mean_size": 2.0, "mean_absolute_difference_in_changes_between_members_as_percent_of_their_mean_size": 3.3}, "PBEsol against r²SCAN": {"on_each_member's_sign": {"agree": 4, "disagree": 0, "too_close_to_tell": 1}, "on_each_pair's_order": {"agree": 10, "disagree": 0}, "mean_difference": -0.006, "mean_absolute_difference_as_percent_of_the_mean_size": 3.5, "mean_absolute_difference_in_changes_between_members_as_percent_of_their_mean_size": 4.7}}}, {"quantity": "shift from the substrate's own line, of a surface atom that the species has changed, in eV", "methods_and_checks": ["Plane-wave PAW DFT in VASP 6.6.1, as the difference of total energies with and without a core hole, corrected on a surface for the hole's periodic images. Each functional takes the same structure, which r²SCAN+rVV10 in our DFT code relaxed, mostly from a learned potential's proposal. Each element's binding energies are tied to one measured line, so the functionals' agreement on their size shows little, and it's their changes between members that test them. The runs have a frozen core, and on our test molecules r²SCAN's 2p shifts of Al, Si, P and S were on average 6 to 7% larger than all-electron PySCF's, by up to 0.6 eV, and some metals' were off by as large a share or more. A small shift whose initial- and final-state parts nearly cancel can be off by a larger one. A member with unlike atoms of an element gives the sort that its note names. Unless the quantity names an element, that atom can be of another element from one member to the next, as the one that binds comes first. Outside metals each face has its own zero, its vacuum level, so a change of binding energy between faces includes that of their potentials, and spectra wouldn't show it as it stands. Members can differ in their site and coverage, and their own records have the known errors."], "members": [{"member": "bare MgO(100)", "note": "2p3/2 of surface Mg bonded to 5 O, and to Cl of the species; its sort is unchecked against measurements", "r²SCAN": 0.77, "HSE06": 0.8, "PBEsol": 0.73}, {"member": "bare α-Al₂O₃(0001)", "note": "2p3/2 of surface Al bonded to 3 O, and to Cl of the species; its sort is unchecked against measurements", "r²SCAN": 0.14, "HSE06": 0.22, "PBEsol": 0.21}, {"member": "bare anatase TiO₂(101)", "note": "2p3/2 of surface Ti bonded to 5 O, and to Cl of the species; its sort is unchecked against measurements", "r²SCAN": -0.13, "HSE06": -0.18, "PBEsol": -0.14}, {"member": "bare monoclinic ZrO₂(-111)", "note": "3d5/2 of surface Zr bonded to 6 O, and to Cl of the species; its own record has a doubt; its sort is unchecked against measurements", "r²SCAN": 0.06, "HSE06": 0.09, "PBEsol": 0.05}, {"member": "bare monoclinic HfO₂(-111)", "note": "4f7/2 of surface Hf bonded to 6 O, and to Cl of the species; its sort is unchecked against measurements", "r²SCAN": 0.2, "HSE06": 0.21, "PBEsol": 0.17}], "agreement": {"margin": 0.1, "all methods": {"on_each_member's_sign": {"agree": 4, "disagree": 0, "too_close_to_tell": 1}, "on_each_pair's_order": {"agree": 8, "disagree": 0, "too_close_to_tell": 2}}, "HSE06 against r²SCAN": {"on_each_member's_sign": {"agree": 4, "disagree": 0, "too_close_to_tell": 1}, "on_each_pair's_order": {"agree": 8, "disagree": 0, "too_close_to_tell": 2}, "mean_difference": 0.02, "mean_absolute_difference_as_percent_of_the_mean_size": 15.4, "mean_absolute_difference_in_changes_between_members_as_percent_of_their_mean_size": 14.4}, "PBEsol against r²SCAN": {"on_each_member's_sign": {"agree": 4, "disagree": 0, "too_close_to_tell": 1}, "on_each_pair's_order": {"agree": 8, "disagree": 0, "too_close_to_tell": 2}, "mean_difference": -0.004, "mean_absolute_difference_as_percent_of_the_mean_size": 12.3, "mean_absolute_difference_in_changes_between_members_as_percent_of_their_mean_size": 12.4}}}]}